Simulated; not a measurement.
{"formula": "Ca2MnRuO6", "space_group": "P2_1/m", "property": "band gap", "method": {"name": "HSE06, without phonons or spin–orbit coupling", "program": "dft", "known_error": "In our tests on 44 magnetic insulators of 3d metals, HSE06 missed the measured gap, mostly an edge of absorption, by 0.7 eV on average, and was usually too wide."}, "notes": ["The least direct gap is taken within one spin.", "An atomic sphere holds only a third to three quarters of a 4d or 5d ion's spin.", "Coordinates of k are in the reciprocal axes of the conventional cell.", "The remaining notes are on the crystal's structure and ground state.", "r²SCAN+U can choose the wrong magnetic order, or give one to a crystal that really has none."], "caution": "Some of these results are doubtful; see the notes after them.", "values": {"band_gap_eV": 0.75, "gap_type": "indirect", "valence_top_at": "zone-boundary point k = (0.5, 0, 0)", "conduction_bottom_at": "zone-boundary point k = (0.5, 0, −0.5)", "least_direct_gap_eV": 1.05, "least_direct_gap_at": "zone-boundary point k = (0.5, 0, 0)", "sizes_of_the_largest_moments_within_atomic_spheres_μB": {"Mn": 3.3, "Ru": 1.53, "O": 0.14}}, "structure": {"cell": {"a": 5.406, "b": 7.527, "c": 5.531, "beta": 92.14}, "sites": [["Ca", "2e", 0.02, 0.25, 0.5566], ["Ca", "2e", 0.4987, 0.25, 0.0479], ["Mn", "2a", 0, 0, 0], ["Ru", "2d", 0.5, 0, 0.5], ["O", "2e", 0.6007, 0.25, 0.4684], ["O", "2e", 0.9177, 0.25, 0.971], ["O", "4f", 0.206, 0.0477, 0.2939], ["O", "4f", 0.3098, 0.0492, 0.7823]], "relaxed_in": "r²SCAN+U (U = 1.7 eV on Mn)", "starting_structure": "a calculated one from the Open Quantum Materials Database"}, "ground_state": {"method": "r²SCAN+U", "program": "dft", "energy_above_hull_meV_per_atom": 7, "band_gap_eV": 0.0, "magnetic_order": "ferrimagnetic", "kind_of_order_is_decided_in_this_method": false}, "notes_on_the_results": {"notes": ["Both edges belong to the majority spin.", "HSE06 can hold up moments and open a false gap in a compound of a 4d or 5d metal that is really a metal, as many ruthenates and molybdates are.", "The structure was relaxed as a metal's, since r²SCAN+U leaves it no gap.", "The remaining notes are on the crystal's structure and ground state.", "The crystal lies 7 meV per atom above another structure of this formula, one from the Materials Project in space group P2_1/c.", "The magnetic order is undecided, since the lowest states are too close to rank with confidence.", "The crystal comes out as a metal with its U, which suits insulators: a U favours moments, and an order of charges or orbitals that would open a gap can be missed.", "The ground state leaves out spin–orbit coupling, which is strong on Ru, and can change or remove the moments, and with them the order and any gap."]}, "run_times": {"this_property": ["HSE06 single point with band energies, 3 runs (20 atoms, 64 k-points, spin-polarised): from 52 s to 2.6 min (both of those: bands at 2 k-points) on 16 vCPUs, summing to 5.3 min.", "PBEsol+U single point, 6 runs (20 atoms, 12 k-points, spin-polarised): 13 to 20 s each on 4 vCPUs (Intel Xeon), summing to 1.7 min.", "PBEsol+U search for the lowest filling of the orbitals (20 atoms, 12 k-points, spin-polarised, light settings): 21 s on 4 vCPUs (Intel Xeon).", "Together these used 94 vCPU-minutes."]}}